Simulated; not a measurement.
{"formula": "CsTaCl6", "space_group": "C2/c", "property": "effective masses", "method": {"name": "r²SCAN+rVV10 without spin–orbit coupling or phonons, as the bare bands' conductivity masses, averaged over each edge's carriers at 300 K", "program": "The DFT code and BoltzTraP2 26.3.1"}, "notes": ["A carrier's mass is the harmonic mean over directions.", "The distance to the next band is the least at one k-point, among the states within 0.1 eV of the edge.", "Spin–orbit coupling on its heavy atoms can change the masses markedly.", "Coordinates of k are in the reciprocal axes of the conventional cell.", "The remaining notes are on the crystal's structure and ground state.", "The gap of a halide in r²SCAN+rVV10 is typically 25 to 35% too narrow, by our tests."], "caution": "Some of these results are doubtful; see the notes after them.", "values": {"electron_mass_mₑ": 4.4, "electron_masses_by_direction_mₑ": {"along b": 3.9, "at 2° from the normal to the ab plane": 4.0, "at 2° from a": 5.9}, "electron_density_of_states_mass_mₑ": 5.3, "effective_density_of_conduction_states_at_300_K_per_cm3": 3e+20, "conduction_bottom_at": "zone-boundary point k = (0.5, 0.5, −0.5)", "distance_to_the_next_conduction_band_eV": 0.0, "hole_mass_mₑ": 8.1, "hole_masses_by_direction_mₑ": {"at 14° from [101]": 5.2, "along b": 11, "at 14° from [10−1]": 12}, "hole_density_of_states_mass_mₑ": 13, "effective_density_of_valence_states_at_300_K_per_cm3": 1.1e+21, "valence_top_at": "near k = (0.29, 0.01, −0.14)", "distance_to_the_next_valence_band_eV": 0.0}, "structure": {"cell": {"a": 12.087, "b": 6.236, "c": 12.196, "beta": 101.45}, "sites": [["Cs", "4e", 0, 0.1069, 0.25], ["Ta", "4c", 0.25, 0.25, 0], ["Cl", "8f", 0.08, 0.3933, 0.897], ["Cl", "8f", 0.1513, 0.058, 0.538], ["Cl", "8f", 0.2148, 0.4156, 0.1636]], "relaxed_in": "r²SCAN+rVV10", "starting_structure": "a calculated one from the Materials Project"}, "ground_state": {"method": "r²SCAN+rVV10", "program": "dft", "energy_above_hull_meV_per_atom": 0, "magnetic_order": "none"}, "notes_on_the_results": {"notes": ["The valence band comes within 0.02 eV of its top at a point near k = (0, 0.15, 0) too."], "on_the_method": {"known_error": "We have no test on bands as narrow as its electrons' and holes', whose masses depend strongly on the functional, and whose real carriers often hop as small polarons."}}, "run_times": {"this_property": ["r²SCAN+rVV10 single point with band energies, 5 runs (16 atoms, 24 k-points): from 11 s (bands at 43 k-points) to 22 s (bands at 320 k-points) on 16 vCPUs, summing to 88 s.", "r²SCAN+rVV10 single point with band energies (16 atoms, 24 k-points, bands at 1 k-point): 6 s on 4 vCPUs (AMD EPYC).", "BoltzTraP2, band interpolation and Boltzmann transport (16 atoms, 17 bands, 562 irreducible k-points): 10 s on 4 vCPUs (Intel Xeon).", "Together these used 25 vCPU-minutes."]}}